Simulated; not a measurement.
{"formula": "Y5AgSe8", "space_group": "F-43m", "property": "electric field gradients and quadrupole couplings", "method": {"name": "r²SCAN+rVV10", "program": "dft", "known_error": "In our tests on 74 crystals, 83 quadrupole couplings of various elements lay typically 10% from the measured ones, and within 25% four times in five, though small ones can be far off."}, "notes": ["The gradients are for atoms at rest. Vzz is the tensor's principal value of largest size. A site's number counts its element's sites in the structure's order.", "The remaining notes are on the crystal's structure and ground state.", "r²SCAN+rVV10 puts Cu's and Ag's filled d levels too high, so such a compound's gap is typically 0.6 to 1.1 eV too narrow, and can close."], "structure": {"cell": {"a": 11.756}, "sites": [["Ag", "4a", 0, 0, 0], ["Y", "4c", 0.25, 0.25, 0.25], ["Y", "16e", 0.6296, 0.6296, 0.6296], ["Se", "16e", 0.3836, 0.3836, 0.3836], ["Se", "16e", 0.8691, 0.8691, 0.8691]], "relaxed_in": "r²SCAN+rVV10", "starting_structure": "a calculated one from the Alexandria database"}, "values": {"sites": {"Ag": {"Vzz_1e21_V_per_m2": 0.0}, "Y1": {"Vzz_1e21_V_per_m2": 0.0}, "Y2": {"Vzz_1e21_V_per_m2": -0.46, "asymmetry": 0.0}, "Se1": {"Vzz_1e21_V_per_m2": 1.74, "asymmetry": 0.0, "Vzz_axis": "along ⟨111⟩ (towards a neighbouring Y)"}, "Se2": {"Vzz_1e21_V_per_m2": 6.76, "asymmetry": 0.0, "Vzz_axis": "along ⟨111⟩ (towards a neighbouring Ag)"}}}, "ground_state": {"method": "r²SCAN+rVV10", "program": "dft", "energy_above_hull_meV_per_atom": 64, "magnetic_order": "none"}, "notes_on_the_results": {"notes": ["By Löwdin's projections, Se1's p orbital along the axis of Vzz holds 1.57 electrons, and the two across it 1.63 each on average; Se2's p orbital along the axis of Vzz holds 1.58 electrons, and the two across it 1.61 each on average. These counts move charge from anions to cations, so they compare only between sites with like neighbours, and to about 0.03 electron. In our tests an imbalance of under 0.2 electron followed the gradient poorly.", "The remaining notes are on the crystal's structure and ground state.", "Another structure of this formula, one built by analogy in space group I-4, lies 25 meV per atom below the crystal."]}, "run_times": {"this_property": ["r²SCAN+rVV10 single point with electric field gradients (14 atoms, 5×5×5 k-mesh): 34 s on 4 vCPUs (AMD EPYC).", "r²SCAN+rVV10 single point (14 atoms, 5×5×5 k-mesh): 41 s on 4 vCPUs (AMD EPYC).", "Together these used 5.0 vCPU-minutes."]}}